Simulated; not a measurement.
{"formula": "C20H20F6O4PS8", "space_group": "P-1", "property": "relaxed structure and formation energy", "method": {"name": "r²SCAN+rVV10", "program": "dft", "known_error": "On molecular and organic crystals with hydrogen in our tests, none with a Hubbard U, it put 14 formation energies 0.1 eV per atom below their measured enthalpies, and made volumes 5% too small, on average. Its competing phases and elements may have used any of our builds. Put on one zero, their energies agreed within 0.13 meV per atom in nine of ten, but about one magnetic run in fifty ended in another state."}, "notes": ["The hull is built from a list of measured and predicted phases of these elements, in the same method. Most of those were relaxed by a learned potential and then loosely by DFT, which in a few left the potential's cell as it was.", "The states at the Fermi level are averaged over about 0.1 eV.", "The formation energy leaves out zero-point energy, which matters with so much hydrogen.", "The cohesive energy is relative to free atoms, and not to free molecules.", "An organic compound can lie far above the hull and still keep, since its bonds change only over high barriers.", "The groups are judged by their atoms' distances, and leave out bonds to metals.", "A label such as C1 counts that element's sites, in the structure's order.", "Our list of phases has no other structure of this formula, so none was compared."], "structure": {"cell": {"a": 6.86, "b": 7.495, "c": 13.866, "alpha": 98.28, "beta": 91.87, "gamma": 114.51}, "sites": [["C", "2i", 0.0972, 0.1328, 0.7], ["C", "2i", 0.1763, 0.3099, 0.6505], ["C", "2i", 0.2407, 0.6579, 0.0833], ["C", "2i", 0.2521, 0.5039, 0.5054], ["C", "2i", 0.2621, 0.5624, 0.2317], ["C", "2i", 0.2672, 0.5038, 0.6925], ["C", "2i", 0.2694, 0.558, 0.4148], ["C", "2i", 0.3142, 0.5886, 0.7992], ["C", "2i", 0.3492, 0.7565, 0.2753], ["C", "2i", 0.4354, 0.847, 0.1253], ["H", "2i", 0.0749, 0.9584, 0.3212], ["H", "2i", 0.0931, 0.679, 0.0891], ["H", "2i", 0.1193, 0.1752, 0.7795], ["H", "2i", 0.1805, 0.0383, 0.6793], ["H", "2i", 0.2208, 0.6735, 0.8206], ["H", "2i", 0.2753, 0.4702, 0.8425], ["H", "2i", 0.2533, 0.6076, 0.0071], ["H", "2i", 0.4175, 0.175, 0.8783], ["H", "2i", 0.4461, 0.9673, 0.0875], ["H", "2i", 0.4849, 0.6895, 0.8175], ["P", "1a", 0, 0, 0], ["O", "2i", 0.2267, 0.4987, 0.1345], ["O", "2i", 0.4175, 0.9119, 0.2271], ["S", "2i", 0.1435, 0.2581, 0.5222], ["S", "2i", 0.1855, 0.3836, 0.3069], ["S", "2i", 0.3392, 0.6773, 0.613], ["S", "2i", 0.3788, 0.8076, 0.4023], ["F", "2i", 0.1492, 0.0703, 0.1032], ["F", "2i", 0.1472, 0.8945, 0.9538], ["F", "2i", 0.1548, 0.205, 0.964]], "relaxed_in": "r²SCAN+rVV10", "before_relaxation": {"source": "a measured one from the Crystallography Open Database", "space_group": "P-1", "cell": {"a": 6.899, "b": 7.536, "c": 13.993, "alpha": 98.64, "beta": 90.95, "gamma": 114.14}, "sites": [["C", "2i", 0.1023, 0.1369, 0.6999], ["C", "2i", 0.1769, 0.3129, 0.6502], ["C", "2i", 0.2446, 0.6575, 0.0894], ["C", "2i", 0.2524, 0.5029, 0.5072], ["C", "2i", 0.2642, 0.5643, 0.2364], ["C", "2i", 0.267, 0.5055, 0.6918], ["C", "2i", 0.2701, 0.5593, 0.4174], ["C", "2i", 0.3109, 0.5876, 0.7975], ["C", "2i", 0.349, 0.7544, 0.2782], ["C", "2i", 0.4346, 0.8449, 0.1298], ["H", "2i", 0.0532, 0.9334, 0.3112], ["H", "2i", 0.117, 0.6789, 0.0956], ["H", "2i", 0.1432, 0.1802, 0.7698], ["H", "2i", 0.1679, 0.0486, 0.6738], ["H", "2i", 0.2415, 0.6773, 0.8137], ["H", "2i", 0.255, 0.4794, 0.8346], ["H", "2i", 0.2554, 0.621, 0.022], ["H", "2i", 0.433, 0.1776, 0.8758], ["H", "2i", 0.4454, 0.95, 0.0916], ["H", "2i", 0.4651, 0.66, 0.8135], ["P", "1a", 0, 0, 0], ["O", "2i", 0.2309, 0.4984, 0.14], ["O", "2i", 0.4158, 0.91, 0.2309], ["S", "2i", 0.1471, 0.2601, 0.5229], ["S", "2i", 0.1891, 0.3855, 0.3107], ["S", "2i", 0.3366, 0.6761, 0.6131], ["S", "2i", 0.3755, 0.8056, 0.4048], ["F", "2i", 0.1411, 0.0696, 0.1013], ["F", "2i", 0.1485, 0.8968, 0.9553], ["F", "2i", 0.1502, 0.2011, 0.9645]]}}, "values": {"formation_energy_eV_per_atom": -0.419, "energy_above_hull_meV_per_atom": 220, "cohesive_energy_eV_per_atom": 4.58, "band_gap_eV": 0.0, "states_at_fermi_level_per_eV_per_atom": 0.06, "unenhanced_sommerfeld_coefficient_mJ_per_K2_per_mol_of_atoms": 0.14, "density_g_per_cm3": 1.89, "volume_Å3_per_atom": 10.82, "magnetic_order": "none", "covalent_groups_of_non_metals_per_formula_unit": {"C10H10O2S4": 2, "PF6": 1}, "dimensions_of_bonding": 0, "is_polar": false, "nearest_neighbours_Å": {"C–H": 1.09, "C–O": 1.34, "C–C": 1.35, "P–F": 1.62, "C–S": 1.73}, "neighbours": {"C1 and C8": "3 H at 1.09 to 1.10 Å and 1 C at 1.49 Å", "C2 and C6": "2 C at 1.35 to 1.49 Å (128° apart) and 1 S at 1.75 Å", "C3 and C10": "2 H at 1.09 Å (110° apart), 1 O at 1.45 Å and 1 C at 1.51 Å (O–C–C 110°)", "C4 and C7": "1 C at 1.37 Å and 2 S at 1.73 to 1.74 Å", "C5 and C9": "1 O at 1.34 to 1.35 Å, 1 C at 1.36 Å (O–C–C 125°) and 1 S at 1.73 to 1.74 Å", "H1, H2, H3, H4, H5, H6, H7, H8, H9 and H10": "1 C at 1.09 to 1.10 Å", "P": "6 F at 1.62 Å", "O1 and O2": "2 C at 1.34 to 1.45 Å (110 to 111° apart)", "S1, S2, S3 and S4": "2 C at 1.73 to 1.75 Å (94 to 96° apart)", "F1, F2 and F3": "1 P at 1.62 Å"}, "lowest_mixture_of_other_formulas": [{"formula": "C", "share_of_atoms": 0.292}, {"formula": "CH4", "space_group": "I-43m", "share_of_atoms": 0.233, "formation_energy_eV_per_atom": -0.258, "structure_is_from": "the Materials Project"}, {"formula": "(H3O)F", "space_group": "Pnma", "share_of_atoms": 0.161, "formation_energy_eV_per_atom": -1.363, "structure_is_from": "the Materials Project"}, {"formula": "S", "share_of_atoms": 0.136}, {"formula": "(H3O)PF6", "space_group": "P-1", "share_of_atoms": 0.128, "formation_energy_eV_per_atom": -2.203, "structure_is_by_analogy": true}, {"formula": "(H3PO4)2·H2O", "space_group": "P2_1/c", "share_of_atoms": 0.051, "formation_energy_eV_per_atom": -1.559, "structure_is_from": "the Materials Project"}], "energy_above_that_mixture_meV_per_atom": 220}, "measured": ["Measured at 100 K: a = 6.899 Å, b = 7.536 Å, c = 13.993 Å, α = 98.64°, β = 90.95° and γ = 114.14° (Journal of the American Chemical Society, 2012; COD 4118503). The relaxed volume is 2.4% smaller. In the measured cell, the relaxed fractional coordinates put every atom but H within 0.09 Å of its measured place, and every H within 0.22 Å. A measured place of H is often rough, above all where it was found with X-rays, which hardly see H and put it too near the atom that it is bonded to."], "notes_on_the_results": {"notes": ["DFT reaches this structure both by itself and after a learned potential has taken the relaxation's first steps. No distortion of lower symmetry was looked for, except any that an order of spins or orbitals brings, so the crystal may be unstable against one.", "The strongest bonds, judged by their lengths, form separate C₁₀H₁₀O₂S₄ and PF₆ groups, and the shortest contact between those is H–F at 2.26 Å. Between atoms other than H it is O–F at 2.86 Å.", "The formation energy is relative to graphite, H₂ molecules, black P (measured enthalpies usually start from red P or else from white P, which lies higher), O₂ molecules, orthorhombic S₈ and F₂ molecules.", "No moments survive from a start with parallel spins.", "Its Fermi level lies about 2.0 eV above a gap of about 0.7 eV, with 7 electrons between them for every 59 atoms, and about 0.2 eV below a gap of about 1.1 eV, with 1 hole between them for every 59 atoms."]}, "run_times": {"relaxation_and_ground_state": ["The learned potential PET-MAD, first guess at the structure, which DFT may not use (59 atoms): 25 s on 4 vCPUs (Intel Xeon).", "r²SCAN+rVV10 single point, 5 runs (59 atoms): from 9 s (32 k-points, light settings) to 2.3 min (168 k-points, spin-polarised) on 16 vCPUs, summing to 3.5 min.", "r²SCAN+rVV10 relaxation, 4 runs (59 atoms): from 55 s (168 k-points, 2 steps) to 3.5 min (75 k-points, 11 steps) on 16 vCPUs, summing to 7.1 min.", "r²SCAN+rVV10 single point with band energies (59 atoms, 80 k-points, bands at 226 k-points): 42 s on 16 vCPUs (AMD EPYC).", "Together these used 3.0 vCPU-hours."]}}